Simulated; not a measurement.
{"material": "amorphous Si₂Ta₂O₉ on Ge", "family": "amorphous insulators on silicon, germanium and other cubic channels", "design": {"channel": "Ge", "host": "Si", "guest": "Ta", "share": 0.5, "nitrogen": 0}, "what": "one periodic stack of amorphous Si₂Ta₂O₉ and Ge(001), with two interfaces", "formula": "Ta20Ge88O106Si20", "method": "A stack is periodic, with two abrupt interfaces on Ge(001), and has no native oxide, interlayer, hydrogen or fixed charge. The insulator has just enough extra anions to take the electrons of the faces' cut bonds. The insulator was melted and quenched between the faces by the learned potential PET-MAD, with every mass set to 25 u, under restraints that keep the channel whole, its back bonds free of anions, the anions apart and the film unpolarised. Then r²SCAN relaxed it for up to about eight steps at one k-point, with the channel's inner planes held, and lined up the two sides by the potentials at their atoms. The insulator's edges are medians over 6 cells of the glass alone, which PET-MAD quenched and r²SCAN relaxed. They are from PBE0 with 1/ε∞ of exact exchange, in one snapshot of PET-MAD's zero-point and 300 K vibrations. The channel's edges are HSE06's at r²SCAN's lattice, with the valence edge raised as spin–orbit coupling raises r²SCAN's. The code is our DFT code, but for the channel's lattice and spin–orbit shift and the glass's ε∞, which are VASP's.", "check_against_measurements": {"summary": "This method failed its check, against internal photoemission from one group on 12 channels and photoemission from seven groups on silicon. Between channels, a change in the insulator's conduction edge over the channel's valence edge was 0.68 eV off (root mean square), where 0.5 was allowed and predicting no change gives 0.70. A change of insulator was 0.69 eV off for electrons, against 0.64, and 0.87 for holes, against 0.92. Without silica, both were about twice as far off as predicting no change. Against internal photoemission, the conduction edges of insulators other than silica lay 0.5 eV too low on silicon, on average, and 0.5 eV too high on germanium. Barriers for holes were 0.7 eV too high on average, and Al₂O₃'s and HfO₂'s on silicon 0.9 to 2.3 eV too high. Nine of the alloy channels weren't compared, SiGe among them. The channel's gap, which the barrier for electrons subtracts, is unchecked, as are the density, the permittivity and the bonds.", "properties": {}}, "caveats": ["The potential feels no long-range field, and it sets where the ions near the interface end up, and so the interface's dipole. Melting eight pairs again in r²SCAN moved their mean barriers by up to 0.7 eV, and the standard errors leave that out.", "A stack has a gap if r²SCAN gives it over 0.3 eV at its one k-point. The others are averaged in, and the mean is unsound if they are the majority.", "By our own rule, a cell is partly crystallised if its cations' strongest Bragg peak is over half a perfect crystal's. Glassy ones have 0.15 to 0.4 of it, and some lie between.", "The hybrid's gaps of these glasses can miss those of real films by about 2 eV either way. Silica's is 9.9 eV against a measured 8.9 (Afanas'ev and Stesmans, 2000)."], "this_stack": {"electron_barrier_ev": 1.996, "hole_barrier_ev": 4.142, "r2scan_gap_at_one_k_point_ev": 0.492}, "mean_of_all_stacks": {"electron_barrier_ev": 1.93, "hole_barrier_ev": 4.209, "percent_with_a_gap": 100.0}, "partly_crystallised": false, "strongest_bragg_peak_of_the_cations": 0.198, "mean_atom_of_the_channel_faces": {"bonds_to_insulator_anions": 2.188, "bonds_to_insulator_cations": 0.062, "bonds_along_the_face": 0.0, "share_with_under_four_bonds": 0.0}, "largest_force_left_ev_angstrom": 0.043, "quench_ps": 13.8, "structure_from_learned_potential": {"lattice_angstrom": [[11.361, 0.0, 0.0], [0.0, 11.361, 0.0], [0.0, 0.0, 33.361]], "sites_fractional": [["Ge", 0.009, 0.0115, 0.428], ["Ge", 0.1931, 0.2442, 0.4355], ["Ge", 0.0347, 0.5358, 0.4213], ["Ge", 0.2325, 0.7549, 0.421], ["Ge", 0.5309, 0.0402, 0.4193], ["Ge", 0.7291, 0.2455, 0.413], ["Ge", 0.5184, 0.5067, 0.4438], ["Ge", 0.7524, 0.703, 0.4338], ["Ge", 0.1261, 0.3792, 0.382], ["Ge", 0.3646, 0.1438, 0.3873], ["Ge", 0.1163, 0.8824, 0.3799], ["Ge", 0.3847, 0.6243, 0.3906], ["Ge", 0.6059, 0.3891, 0.3795], ["Ge", 0.8775, 0.1233, 0.3824], ["Ge", 0.632, 0.8648, 0.3898], ["Ge", 0.8782, 0.6208, 0.3809], ["Ge", 0.0002, 0.2509, 0.3405], ["Ge", 0.2524, 0.0066, 0.3422], ["Ge", 0.9969, 0.7523, 0.3394], ["Ge", 0.2601, 0.5032, 0.3428], ["Ge", 0.4928, 0.2521, 0.3397], ["Ge", 0.7514, 0.9928, 0.3426], ["Ge", 0.5026, 0.7486, 0.344], ["Ge", 0.7488, 0.4979, 0.3396], ["Ge", 0.125, 0.125, 0.298], ["Ge", 0.375, 0.375, 0.298], ["Ge", 0.125, 0.625, 0.298], ["Ge", 0.375, 0.875, 0.298], ["Ge", 0.625, 0.125, 0.298], ["Ge", 0.875, 0.375, 0.298], ["Ge", 0.625, 0.625, 0.298], ["Ge", 0.875, 0.875, 0.298], ["Ge", 0.0, 0.0, 0.2554], ["Ge", 0.25, 0.25, 0.2554], ["Ge", 0.0, 0.5, 0.2554], ["Ge", 0.25, 0.75, 0.2554], ["Ge", 0.5, 0.0, 0.2554], ["Ge", 0.75, 0.25, 0.2554], ["Ge", 0.5, 0.5, 0.2554], ["Ge", 0.75, 0.75, 0.2554], ["Ge", 0.125, 0.375, 0.2128], ["Ge", 0.375, 0.125, 0.2128], ["Ge", 0.125, 0.875, 0.2128], ["Ge", 0.375, 0.625, 0.2128], ["Ge", 0.625, 0.375, 0.2128], ["Ge", 0.875, 0.125, 0.2128], ["Ge", 0.625, 0.875, 0.2128], ["Ge", 0.875, 0.625, 0.2128], ["Ge", 0.0, 0.25, 0.1703], ["Ge", 0.25, 0.0, 0.1703], ["Ge", 0.0, 0.75, 0.1703], ["Ge", 0.25, 0.5, 0.1703], ["Ge", 0.5, 0.25, 0.1703], ["Ge", 0.75, 0.0, 0.1703], ["Ge", 0.5, 0.75, 0.1703], ["Ge", 0.75, 0.5, 0.1703], ["Ge", 0.125, 0.125, 0.1277], ["Ge", 0.375, 0.375, 0.1277], ["Ge", 0.125, 0.625, 0.1277], ["Ge", 0.375, 0.875, 0.1277], ["Ge", 0.625, 0.125, 0.1277], ["Ge", 0.875, 0.375, 0.1277], ["Ge", 0.625, 0.625, 0.1277], ["Ge", 0.875, 0.875, 0.1277], ["Ge", 0.0078, 0.9946, 0.0883], ["Ge", 0.2539, 0.2506, 0.0876], ["Ge", 0.9999, 0.5033, 0.0849], ["Ge", 0.2548, 0.7488, 0.0821], ["Ge", 0.5053, 0.9931, 0.0828], ["Ge", 0.7453, 0.2532, 0.0857], ["Ge", 0.5085, 0.497, 0.0818], ["Ge", 0.7436, 0.7504, 0.0825], ["Ge", 0.1356, 0.38, 0.0469], ["Ge", 0.3762, 0.1279, 0.0453], ["Ge", 0.1351, 0.8886, 0.0418], ["Ge", 0.3793, 0.6193, 0.0385], ["Ge", 0.6451, 0.3804, 0.0361], ["Ge", 0.8778, 0.1203, 0.0521], ["Ge", 0.6121, 0.8597, 0.0348], ["Ge", 0.8679, 0.6156, 0.0404], ["Ge", 0.0093, 0.2427, 0.0143], ["Ge", 0.2211, 0.0552, 0.0], ["Ge", 0.9834, 0.7732, 0.0087], ["Ge", 0.2705, 0.4709, 0.9974], ["Ge", 0.4886, 0.2633, 0.0022], ["Ge", 0.7771, 0.9854, 0.0075], ["Ge", 0.4766, 0.7227, 0.9813], ["Ge", 0.8191, 0.4515, 0.9854], ["O", 0.1734, 0.3382, 0.7383], ["Si", 0.338, 0.9091, 0.8089], ["Ta", 0.2793, 0.5846, 0.9004], ["O", 0.7485, 0.3881, 0.9409], ["Si", 0.4661, 0.8664, 0.5614], ["Ta", 0.8261, 0.4389, 0.8945], ["Si", 0.5623, 0.7768, 0.6654], ["O", 0.5091, 0.8564, 0.7022], ["O", 0.8143, 0.6888, 0.817], ["O", 0.4782, 0.7239, 0.5517], ["O", 0.9307, 0.3423, 0.9841], ["O", 0.2237, 0.4561, 0.871], ["O", 0.9863, 0.477, 0.4673], ["O", 0.369, 0.924, 0.761], ["O", 0.839, 0.8745, 0.5396], ["O", 0.1285, 0.5132, 0.5281], ["Si", 0.7093, 0.4177, 0.477], ["O", 0.6272, 0.8508, 0.6313], ["Ta", 0.1475, 0.9808, 0.8742], ["O", 0.5749, 0.5381, 0.7315], ["O", 0.1304, 0.32, 0.8166], ["Ta", 0.5039, 0.2834, 0.7997], ["Si", 0.3912, 0.826, 0.7274], ["Ta", 0.0971, 0.8631, 0.697], ["O", 0.2828, 0.8186, 0.6951], ["O", 0.7892, 0.313, 0.8588], ["Si", 0.4248, 0.6787, 0.509], ["Si", 0.2282, 0.3502, 0.7833], ["Ta", 0.693, 0.2349, 0.7313], ["O", 0.1473, 0.6821, 0.8907], ["O", 0.3969, 0.6588, 0.9371], ["O", 0.1299, 0.6484, 0.4402], ["O", 0.1583, 0.0268, 0.6834], ["O", 0.3952, 0.691, 0.7468], ["O", 0.2516, 0.7918, 0.8099], ["O", 0.4675, 0.7764, 0.4751], ["Si", 0.8747, 0.4733, 0.7487], ["O", 0.2823, 0.4835, 0.7831], ["O", 0.9716, 0.3502, 0.5315], ["O", 0.6649, 0.2166, 0.7952], ["O", 0.5744, 0.3753, 0.4691], ["O", 0.0017, 0.1444, 0.7349], ["Si", 0.9325, 0.6127, 0.8197], ["O", 0.8013, 0.5862, 0.7345], ["O", 0.2949, 0.0512, 0.9536], ["O", 0.9459, 0.9475, 0.4714], ["O", 0.2681, 0.8724, 0.4557], ["O", 0.4784, 0.4447, 0.9145], ["O", 0.8633, 0.515, 0.579], ["Ta", 0.4174, 0.5293, 0.7513], ["O", 0.1158, 0.1428, 0.8728], ["O", 0.1602, 0.5145, 0.6771], ["O", 0.6025, 0.6588, 0.9562], ["O", 0.6244, 0.1628, 0.608], ["Ta", 0.7416, 0.8782, 0.5885], ["Si", 0.6729, 0.6406, 0.7286], ["O", 0.5195, 0.2104, 0.9521], ["O", 0.1086, 0.118, 0.4471], ["O", 0.2777, 0.2694, 0.9073], ["O", 0.1929, 0.2871, 0.6674], ["O", 0.8219, 0.2891, 0.5859], ["O", 0.9394, 0.5693, 0.8665], ["O", 0.0579, 0.8921, 0.8366], ["Ta", 0.551, 0.6117, 0.902], ["Si", 0.7521, 0.7967, 0.7937], ["Ta", 0.7682, 0.1767, 0.6238], ["O", 0.8392, 0.7397, 0.4755], ["Ta", 0.4387, 0.2909, 0.9105], ["O", 0.4897, 0.2612, 0.857], ["O", 0.8538, 0.8641, 0.7682], ["O", 0.4618, 0.5529, 0.4919], ["O", 0.4792, 0.9848, 0.9077], ["Si", 0.0301, 0.5697, 0.6862], ["O", 0.9485, 0.936, 0.699], ["O", 0.8145, 0.7327, 0.6049], ["O", 0.5998, 0.9149, 0.5586], ["O", 0.6968, 0.8906, 0.823], ["O", 0.7179, 0.9138, 0.9072], ["O", 0.6412, 0.0854, 0.8585], ["O", 0.92, 0.4918, 0.7941], ["O", 0.9947, 0.3585, 0.8944], ["O", 0.7976, 0.3546, 0.7466], ["O", 0.0391, 0.9629, 0.9176], ["O", 0.0487, 0.701, 0.7033], ["O", 0.262, 0.0127, 0.8292], ["O", 0.461, 0.01, 0.465], ["O", 0.798, 0.0674, 0.9625], ["O", 0.7965, 0.3347, 0.4511], ["Si", 0.3894, 0.8978, 0.4802], ["O", 0.1407, 0.8299, 0.6415], ["Si", 0.3673, 0.9427, 0.9331], ["O", 0.5061, 0.4425, 0.7957], ["O", 0.058, 0.7102, 0.9674], ["O", 0.9394, 0.5755, 0.6493], ["Ta", 0.2995, 0.7799, 0.6316], ["O", 0.9816, 0.4703, 0.7173], ["O", 0.6833, 0.5581, 0.4551], ["O", 0.5342, 0.2641, 0.7386], ["O", 0.4114, 0.6057, 0.8663], ["O", 0.6629, 0.6923, 0.6839], ["O", 0.4442, 0.7055, 0.6499], ["O", 0.028, 0.6686, 0.5847], ["Si", 0.8532, 0.3928, 0.5551], ["O", 0.3728, 0.3574, 0.9826], ["Ta", 0.1425, 0.6694, 0.5434], ["O", 0.1648, 0.3251, 0.4816], ["O", 0.1048, 0.1514, 0.9852], ["Ta", 0.1359, 0.3093, 0.874], ["O", 0.388, 0.8896, 0.6024], ["O", 0.0426, 0.7738, 0.514], ["O", 0.9023, 0.7887, 0.9069], ["O", 0.2522, 0.6836, 0.59], ["Ta", 0.0794, 0.1679, 0.6853], ["O", 0.3554, 0.4467, 0.7068], ["O", 0.6935, 0.5353, 0.882], ["O", 0.8988, 0.543, 0.9403], ["Si", 0.1122, 0.81, 0.8005], ["O", 0.6438, 0.1343, 0.437], ["O", 0.9588, 0.1722, 0.6507], ["O", 0.867, 0.0823, 0.8828], ["O", 0.7507, 0.4222, 0.5224], ["O", 0.2182, 0.5117, 0.9497], ["O", 0.0456, 0.6838, 0.8033], ["O", 0.283, 0.6899, 0.5119], ["Ta", 0.8928, 0.0154, 0.7484], ["Ta", 0.5895, 0.9219, 0.8682], ["Si", 0.065, 0.4102, 0.5012], ["Ta", 0.8663, 0.9632, 0.9233], ["O", 0.4098, 0.8626, 0.9709], ["O", 0.7245, 0.2427, 0.6765], ["O", 0.2696, 0.8939, 0.9012], ["O", 0.3409, 0.2603, 0.7889], ["O", 0.583, 0.7543, 0.8794], ["O", 0.3765, 0.9208, 0.5279], ["O", 0.8753, 0.0932, 0.8], ["O", 0.461, 0.8969, 0.8313], ["O", 0.8086, 0.0113, 0.6105], ["O", 0.884, 0.8784, 0.9843], ["O", 0.6557, 0.7401, 0.7629], ["Si", 0.908, 0.625, 0.6052], ["Ta", 0.9967, 0.6669, 0.917], ["Si", 0.9169, 0.8366, 0.5009], ["O", 0.7483, 0.0745, 0.7318], ["Ta", 0.7787, 0.1539, 0.8415], ["Si", 0.2221, 0.398, 0.6963], ["O", 0.1005, 0.8768, 0.757]]}, "structure_after_r2scan": {"lattice_angstrom": [[11.361, 0.0, 0.0], [0.0, 11.361, 0.0], [0.0, 0.0, 33.361]], "sites_fractional": [["Ge", 0.0045, 0.0115, 0.4269], ["Ge", 0.1875, 0.2428, 0.4343], ["Ge", 0.0282, 0.536, 0.4205], ["Ge", 0.2244, 0.7548, 0.4205], ["Ge", 0.5261, 0.0407, 0.4196], ["Ge", 0.7229, 0.245, 0.4129], ["Ge", 0.5124, 0.5091, 0.4417], ["Ge", 0.7459, 0.7061, 0.432], ["Ge", 0.1219, 0.3802, 0.3819], ["Ge", 0.3635, 0.1435, 0.3868], ["Ge", 0.1116, 0.8828, 0.3792], ["Ge", 0.3801, 0.6295, 0.3909], ["Ge", 0.6012, 0.3882, 0.3789], ["Ge", 0.8737, 0.1261, 0.3828], ["Ge", 0.6253, 0.8665, 0.3897], ["Ge", 0.8727, 0.6224, 0.3808], ["Ge", 0.9989, 0.2496, 0.3401], ["Ge", 0.2512, 0.0059, 0.3416], ["Ge", 0.9947, 0.7504, 0.3387], ["Ge", 0.2597, 0.502, 0.3429], ["Ge", 0.4916, 0.2499, 0.3388], ["Ge", 0.7507, 0.9923, 0.3425], ["Ge", 0.5016, 0.7482, 0.3432], ["Ge", 0.7465, 0.4959, 0.3392], ["Ge", 0.125, 0.125, 0.298], ["Ge", 0.375, 0.375, 0.298], ["Ge", 0.125, 0.625, 0.298], ["Ge", 0.375, 0.875, 0.298], ["Ge", 0.625, 0.125, 0.298], ["Ge", 0.875, 0.375, 0.298], ["Ge", 0.625, 0.625, 0.298], ["Ge", 0.875, 0.875, 0.298], ["Ge", 0.0, 0.0, 0.2554], ["Ge", 0.25, 0.25, 0.2554], ["Ge", 0.0, 0.5, 0.2554], ["Ge", 0.25, 0.75, 0.2554], ["Ge", 0.5, 0.0, 0.2554], ["Ge", 0.75, 0.25, 0.2554], ["Ge", 0.5, 0.5, 0.2554], ["Ge", 0.75, 0.75, 0.2554], ["Ge", 0.125, 0.375, 0.2128], ["Ge", 0.375, 0.125, 0.2128], ["Ge", 0.125, 0.875, 0.2128], ["Ge", 0.375, 0.625, 0.2128], ["Ge", 0.625, 0.375, 0.2128], ["Ge", 0.875, 0.125, 0.2128], ["Ge", 0.625, 0.875, 0.2128], ["Ge", 0.875, 0.625, 0.2128], ["Ge", 0.0, 0.25, 0.1703], ["Ge", 0.25, 0.0, 0.1703], ["Ge", 0.0, 0.75, 0.1703], ["Ge", 0.25, 0.5, 0.1703], ["Ge", 0.5, 0.25, 0.1703], ["Ge", 0.75, 0.0, 0.1703], ["Ge", 0.5, 0.75, 0.1703], ["Ge", 0.75, 0.5, 0.1703], ["Ge", 0.125, 0.125, 0.1277], ["Ge", 0.375, 0.375, 0.1277], ["Ge", 0.125, 0.625, 0.1277], ["Ge", 0.375, 0.875, 0.1277], ["Ge", 0.625, 0.125, 0.1277], ["Ge", 0.875, 0.375, 0.1277], ["Ge", 0.625, 0.625, 0.1277], ["Ge", 0.875, 0.875, 0.1277], ["Ge", 0.0067, 0.995, 0.0881], ["Ge", 0.2559, 0.2491, 0.0878], ["Ge", 0.9993, 0.5033, 0.0856], ["Ge", 0.2529, 0.7495, 0.0824], ["Ge", 0.5051, 0.9906, 0.0829], ["Ge", 0.7448, 0.2528, 0.0856], ["Ge", 0.5081, 0.4965, 0.0815], ["Ge", 0.7432, 0.7478, 0.0822], ["Ge", 0.1317, 0.3759, 0.0482], ["Ge", 0.3747, 0.1236, 0.0448], ["Ge", 0.1315, 0.8864, 0.0406], ["Ge", 0.3737, 0.6155, 0.0387], ["Ge", 0.6404, 0.3758, 0.0346], ["Ge", 0.8743, 0.1184, 0.0512], ["Ge", 0.6075, 0.8535, 0.034], ["Ge", 0.8668, 0.6126, 0.0403], ["Ge", 0.0066, 0.2413, 0.0148], ["Ge", 0.2167, 0.0542, 0.0005], ["Ge", 0.9785, 0.7706, 0.0093], ["Ge", 0.2636, 0.4658, 0.9988], ["Ge", 0.4818, 0.2601, 0.0014], ["Ge", 0.7714, 0.98, 0.009], ["Ge", 0.467, 0.7172, 0.9821], ["Ge", 0.8145, 0.4469, 0.9859], ["O", 0.1588, 0.3237, 0.7345], ["Si", 0.3223, 0.8956, 0.8086], ["Ta", 0.2668, 0.5762, 0.9009], ["O", 0.7465, 0.3704, 0.9418], ["Si", 0.4551, 0.8666, 0.5605], ["Ta", 0.8114, 0.4263, 0.8946], ["Si", 0.5497, 0.7725, 0.6639], ["O", 0.4972, 0.8521, 0.7011], ["O", 0.7936, 0.6835, 0.8169], ["O", 0.4668, 0.7243, 0.5509], ["O", 0.9347, 0.348, 0.9851], ["O", 0.2143, 0.4474, 0.8703], ["O", 0.9785, 0.4772, 0.4666], ["O", 0.3583, 0.9145, 0.7612], ["O", 0.8297, 0.8741, 0.5384], ["O", 0.1215, 0.5098, 0.5269], ["Si", 0.7022, 0.421, 0.4756], ["O", 0.6172, 0.8458, 0.6303], ["Ta", 0.1333, 0.9743, 0.8741], ["O", 0.56, 0.5259, 0.7297], ["O", 0.1168, 0.3128, 0.8144], ["Ta", 0.4884, 0.2755, 0.798], ["Si", 0.3794, 0.8202, 0.7262], ["Ta", 0.0836, 0.8612, 0.6958], ["O", 0.2704, 0.8185, 0.6943], ["O", 0.7752, 0.3007, 0.8585], ["Si", 0.4156, 0.6794, 0.5077], ["Si", 0.2126, 0.3391, 0.7801], ["Ta", 0.6808, 0.2265, 0.7296], ["O", 0.1322, 0.6698, 0.891], ["O", 0.3868, 0.6537, 0.9369], ["O", 0.1244, 0.6468, 0.4402], ["O", 0.1448, 0.0255, 0.6839], ["O", 0.3816, 0.6836, 0.7444], ["O", 0.2313, 0.7821, 0.8076], ["O", 0.4585, 0.7795, 0.4749], ["Si", 0.8599, 0.4677, 0.7479], ["O", 0.2639, 0.4733, 0.779], ["O", 0.9622, 0.3498, 0.5309], ["O", 0.6507, 0.2099, 0.7943], ["O", 0.5677, 0.3787, 0.4677], ["O", 0.9869, 0.1363, 0.735], ["Si", 0.9114, 0.6069, 0.8197], ["O", 0.7849, 0.5787, 0.7332], ["O", 0.2876, 0.0468, 0.9534], ["O", 0.9408, 0.9481, 0.4707], ["O", 0.2582, 0.8721, 0.4556], ["O", 0.4564, 0.4393, 0.913], ["O", 0.851, 0.5039, 0.5817], ["Ta", 0.4019, 0.5215, 0.749], ["O", 0.1024, 0.1365, 0.8709], ["O", 0.1468, 0.508, 0.676], ["O", 0.5913, 0.6531, 0.9552], ["O", 0.613, 0.1507, 0.6063], ["Ta", 0.7325, 0.8739, 0.5869], ["Si", 0.6557, 0.6309, 0.7271], ["O", 0.5075, 0.2074, 0.9508], ["O", 0.11, 0.1129, 0.4456], ["O", 0.2618, 0.2604, 0.9069], ["O", 0.1819, 0.2813, 0.6637], ["O", 0.8076, 0.28, 0.5829], ["O", 0.9197, 0.5632, 0.8665], ["O", 0.0416, 0.8852, 0.837], ["Ta", 0.5372, 0.6047, 0.9019], ["Si", 0.7326, 0.7887, 0.7917], ["Ta", 0.756, 0.1698, 0.6218], ["O", 0.8313, 0.7411, 0.4742], ["Ta", 0.4225, 0.2837, 0.9095], ["O", 0.472, 0.2562, 0.8554], ["O", 0.8337, 0.8527, 0.7652], ["O", 0.4551, 0.5556, 0.4901], ["O", 0.4668, 0.9653, 0.9083], ["Si", 0.0193, 0.5672, 0.6864], ["O", 0.934, 0.9287, 0.697], ["O", 0.8035, 0.7267, 0.6028], ["O", 0.5897, 0.9135, 0.5582], ["O", 0.6775, 0.8857, 0.8202], ["O", 0.7031, 0.9068, 0.9065], ["O", 0.6218, 0.0749, 0.8576], ["O", 0.8991, 0.4861, 0.794], ["O", 0.983, 0.3531, 0.8929], ["O", 0.786, 0.3469, 0.7444], ["O", 0.024, 0.9605, 0.9172], ["O", 0.0429, 0.6971, 0.7039], ["O", 0.2488, 0.0009, 0.829], ["O", 0.451, 0.0126, 0.4647], ["O", 0.7843, 0.0584, 0.9627], ["O", 0.7897, 0.3347, 0.4514], ["Si", 0.3794, 0.9003, 0.4795], ["O", 0.1272, 0.8287, 0.6407], ["Si", 0.3523, 0.9324, 0.9339], ["O", 0.4865, 0.4348, 0.7941], ["O", 0.0439, 0.7017, 0.9669], ["O", 0.9275, 0.5778, 0.6501], ["Ta", 0.2875, 0.7799, 0.6303], ["O", 0.971, 0.4694, 0.7182], ["O", 0.6776, 0.5608, 0.4531], ["O", 0.5216, 0.2554, 0.7374], ["O", 0.397, 0.6046, 0.8664], ["O", 0.646, 0.6841, 0.6828], ["O", 0.4303, 0.7028, 0.6486], ["O", 0.0171, 0.6589, 0.5833], ["Si", 0.8422, 0.3887, 0.554], ["O", 0.3649, 0.3535, 0.983], ["Ta", 0.1319, 0.6662, 0.5418], ["O", 0.1547, 0.3222, 0.4804], ["O", 0.1022, 0.151, 0.9853], ["Ta", 0.1231, 0.3029, 0.8721], ["O", 0.3773, 0.89, 0.602], ["O", 0.0321, 0.7722, 0.5135], ["O", 0.8893, 0.7834, 0.9073], ["O", 0.2404, 0.6845, 0.5889], ["Ta", 0.0672, 0.1674, 0.6859], ["O", 0.343, 0.4368, 0.7044], ["O", 0.6751, 0.5169, 0.883], ["O", 0.8799, 0.5377, 0.9404], ["Si", 0.0916, 0.8049, 0.7998], ["O", 0.6408, 0.1319, 0.4375], ["O", 0.9457, 0.1707, 0.6518], ["O", 0.848, 0.0737, 0.8822], ["O", 0.7424, 0.4264, 0.5214], ["O", 0.21, 0.5053, 0.9507], ["O", 0.0235, 0.6795, 0.8029], ["O", 0.2735, 0.6881, 0.5111], ["Ta", 0.8813, 0.0055, 0.7481], ["Ta", 0.5751, 0.9088, 0.8673], ["Si", 0.0559, 0.4078, 0.5], ["Ta", 0.8512, 0.9559, 0.9233], ["O", 0.3894, 0.8531, 0.9725], ["O", 0.7096, 0.2335, 0.6747], ["O", 0.2521, 0.886, 0.9024], ["O", 0.3257, 0.2506, 0.786], ["O", 0.5811, 0.7409, 0.8771], ["O", 0.3662, 0.9225, 0.5275], ["O", 0.8595, 0.0787, 0.7999], ["O", 0.4422, 0.8773, 0.8324], ["O", 0.8008, 0.0052, 0.6102], ["O", 0.8759, 0.8728, 0.985], ["O", 0.6355, 0.7284, 0.762], ["Si", 0.8973, 0.6192, 0.6047], ["Ta", 0.981, 0.6591, 0.9172], ["Si", 0.9086, 0.8371, 0.4995], ["O", 0.7371, 0.0669, 0.7311], ["Ta", 0.7603, 0.1428, 0.8404], ["Si", 0.2103, 0.39, 0.693], ["O", 0.0773, 0.8768, 0.7573]]}, "definitions": "The barrier for holes is the channel's valence edge less the insulator's, and that for electrons is the insulator's conduction edge less the channel's. By our own rule, the glass's valence edge passes over one filled level for every 20 anions, which in oxides usually puts it 0.2 to 0.7 eV under the highest, and with nitrogen can put it further. Its conduction edge passes over up to as many empty levels that are spread over fewer than ten atoms.", "run_times": ["r²SCAN and HSE06 on the channel's crystal in our DFT code (8 atoms): 44 s on 16 vCPUs (Intel Xeon).", "melt, quench and vibrations of the glass with PET-MAD, 6 runs (104 atoms): 1,718 to 2,191 s each on 4 vCPUs (AMD EPYC).", "r²SCAN relaxation of the glass in our DFT code, 6 runs (104 atoms): 182 to 539 s each on 16 vCPUs (AMD EPYC, Intel Xeon).", "levels of the glass in our DFT code, once with HSE06 and twice with dielectric-dependent PBE0, 6 runs (104 atoms): 229 to 577 s each on 16 vCPUs (AMD EPYC, Intel Xeon).", "melt and quench of the insulator on the channel with PET-MAD, 10 runs (234 atoms): 741 to 1,506 s each on 16 vCPUs (AMD EPYC, Intel Xeon).", "r²SCAN relaxation of the stack in our DFT code, 10 runs (234 atoms): 200 to 891 s each on 16 vCPUs (AMD EPYC, Intel Xeon)."]}